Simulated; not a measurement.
{"material": "amorphous SiO₂/largely crystalline HfO₂ with an oxide layer of 50% Ta and 50% W, at 3.6×10¹⁴ cations/cm²", "family": "thinner and thicker dipole layers between amorphous silica and largely crystalline hafnia", "design": {"dopant": "W", "codopant": "Ta", "share": 50, "cations": 4}, "added_cations_1e14_per_cm2": {"Ta": 1.81, "W": 1.81}, "method": "Learned potentials made this structure. NEP89 quenched the two films, and PET-MAD relaxed them, and then, with every mass set to 25 u, melted the middle of the stack at 5000 K, held it at 3200 K for 4.5 ps, cooled it to 1400 K in 9 ps and then to 100 K, and relaxed it. r²SCAN at 500 eV (PAW, Γ point, dipole correction) then relaxed it for up to 12 steps, towards 0.12 eV/Å. Atoms tagged 0 stayed where the potentials put them, and those tagged 2 moved as one body. The undoped stacks' and crystalline oxides' values were calculated beforehand in the DFT code, with the same PAW files. A threshold shift is the vacuum step of a blank, which is the same stack with a layer of HfO₂, less this stack's. The blank's layer has as many cations as this one. What HSE06 adds to the blank is taken from a blank with eight. No cell was tested for whether bonds still join the silica to the hafnia.", "check_against_measurements": "At this dose the method failed its check. With La, Al and Y, mean shifts from the blank were 0.165 V off, where predicting no shift gives 0.166, though the three came out in the measured order. From the stack with no layer, which wasn't the check's zero, they were 0.05 V off. The measured values were interpolated or scaled from other doses, and the other elements and quantities are unchecked at this one. Measured with Ta alone, in other stacks: about +0.1 V from a cap of unknown dose (Sato et al., VLSI Symposium 2008). No measured shift was compared for W.", "limits": "There is no silicon channel, gate metal or fixed charge, and the layer was put at the interface by hand. The potentials have no explicit long-range electrostatics. PET-MAD's energies favour large dipoles more than r²SCAN's do, so it probably exaggerates differences between layers. The slab's free faces can set its gap. The melt's height is fixed by an assumed volume for each oxide, which the added thickness mostly repeats.", "note": "This is one small glass. Its step scatters from glass to glass by 0.6 to 1.2 V, depending on the layer, so only the mean of many is a prediction. A state's shares are as the DFT code divides it among the atoms, and another division would give other shares.", "zero_of_the_shifts": "The blank only adds HfO₂ to HfO₂, which should shift nothing, yet its vacuum step lies 0.21 ± 0.05 V from that of the stack with no layer, for an unknown cause. So the zero of these shifts is unsure by about that much, and those from the blank were mostly more negative than the measured ones. This layer's mean shift is negative from the blank and positive from the stack with no layer, so the calculation doesn't show which way it moves a threshold.", "threshold_shift_of_all_cells_V": {"mean": -0.165, "standard_error": 0.078, "cells": 126, "mean_from_the_stack_with_no_layer": 0.047}, "r2SCAN": {"vacuum_step_hafnia_less_silica_eV": -1.19, "slab_gap_eV": 2.616, "highest_filled_state_shares": {"O": 0.95, "Si": 0.0, "Hf": 0.05, "Ta": 0.0, "W": 0.0}, "lowest_empty_state_shares": {"O": 0.37, "Si": 0.0, "Hf": 0.04, "Ta": 0.03, "W": 0.56}, "threshold_shift_V": 0.677, "largest_force_left_eV_per_angstrom": 0.224, "dopants": {"Ta": {"effective_coordination_number": 5.7, "oxygen_bond_angstrom": 2.004, "share_of_its_oxygens_on_Si": 0.54, "share_of_its_oxygens_on_Hf": 0.54}, "W": {"effective_coordination_number": 4.8, "oxygen_bond_angstrom": 1.857, "share_of_its_oxygens_on_Si": 0.11, "share_of_its_oxygens_on_Hf": 0.67}}, "Si_O_Si_bridges": 41, "oxygens_on_one_Si": 14, "O_O_bonds": 0}, "structure_from_the_learned_potentials": {"cell_angstrom": [10.5, 10.5, 29.0], "elements": "O O O Si O O Si O O Si Si Si O O Si Si O Si O Si O Si Si Si O O Si O Si O O O Si Si O O Si O O Si O O Si O O O O O O O O O O Si O Si Si O O Si O O O O O O O O Si O O O O Hf Hf O O O O O O O O Hf Hf O O Hf O O O Hf O O O O Hf Hf O O O O Hf O Hf O O O Hf O Hf Hf O O O O O Hf Hf Hf O O O Hf Hf O O Hf O Hf O O O Hf O Hf O O O O Hf O Hf O O O O O O Ta O W O Ta O O O W O", "tags": "011011110011110001000010000011011101011110111101000011001110011110001010212112212221211212111111112222111222212212111221122122111222221121122211111111111111111", "positions_angstrom": [[9.99, 1.163, 5.666], [6.749, 1.343, 10.999], [5.631, 7.396, 13.833], [6.334, 0.602, 7.455], [10.456, 8.445, 9.573], [7.062, 5.59, 12.988], [10.281, 5.085, 14.521], [0.207, 9.148, 11.867], [8.33, 4.993, 8.158], [7.31, 4.896, 9.422], [10.499, 1.794, 9.628], [4.171, 8.741, 10.115], [8.233, 9.57, 10.955], [0.366, 2.906, 10.768], [10.016, 8.405, 8.046], [2.273, 7.023, 7.276], [2.165, 5.665, 6.378], [7.789, 5.878, 11.529], [5.89, 4.426, 8.742], [10.462, 2.546, 6.455], [2.137, 4.033, 8.447], [7.879, 7.685, 6.232], [3.885, 3.555, 11.612], [8.198, 4.75, 6.541], [9.816, 9.944, 7.545], [5.176, 10.099, 6.903], [4.969, 8.501, 7.125], [7.59, 0.715, 6.437], [5.216, 5.641, 16.934], [6.851, 6.278, 10.235], [8.616, 7.689, 7.67], [4.174, 2.097, 10.961], [1.0, 4.072, 11.73], [9.118, 8.656, 11.993], [2.608, 6.528, 8.801], [8.164, 4.423, 10.772], [9.007, 10.452, 6.22], [2.418, 3.488, 12.313], [3.789, 4.664, 10.427], [7.772, 0.41, 10.18], [9.641, 1.278, 17.275], [3.49, 7.952, 6.681], [4.225, 7.47, 12.949], [8.906, 7.041, 11.684], [8.971, 1.401, 9.876], [1.964, 1.901, 16.125], [8.546, 9.016, 5.469], [0.233, 4.758, 12.974], [6.987, 0.029, 8.82], [0.841, 7.789, 7.325], [8.214, 6.169, 5.698], [1.482, 3.083, 6.094], [4.429, 7.752, 11.382], [5.242, 0.98, 11.397], [6.249, 7.796, 6.387], [5.566, 3.624, 7.343], [2.476, 5.138, 9.598], [3.898, 5.852, 13.047], [0.904, 0.468, 9.94], [2.477, 4.132, 6.862], [10.492, 2.224, 8.037], [9.696, 3.659, 14.988], [4.818, 10.132, 10.634], [2.528, 8.975, 10.13], [3.126, 8.187, 13.843], [5.664, 2.043, 7.656], [4.088, 3.887, 6.715], [4.992, 8.235, 8.714], [0.969, 9.411, 10.417], [6.736, 4.058, 6.294], [1.29, 5.285, 10.678], [9.41, 3.754, 6.111], [3.578, 0.42, 21.518], [9.005, 0.551, 19.257], [2.166, 5.676, 22.002], [1.913, 9.607, 15.7], [7.13, 0.244, 18.394], [8.787, 2.178, 23.482], [8.789, 9.174, 23.483], [9.796, 6.908, 17.495], [1.051, 0.427, 21.717], [6.302, 3.928, 21.718], [0.729, 9.178, 23.529], [8.613, 2.622, 16.186], [10.082, 0.426, 23.11], [2.158, 7.032, 17.688], [7.623, 3.469, 17.699], [2.167, 9.176, 22.003], [2.059, 4.056, 18.017], [8.788, 5.678, 23.485], [4.843, 2.228, 19.718], [8.903, 3.985, 19.373], [7.616, 2.253, 19.874], [8.457, 8.818, 13.463], [10.454, 5.534, 19.465], [2.938, 5.715, 19.912], [3.523, 0.377, 19.46], [6.192, 2.069, 18.281], [8.83, 7.421, 21.525], [3.537, 9.174, 23.476], [8.83, 0.422, 21.526], [0.728, 2.178, 23.53], [3.477, 7.588, 19.327], [4.275, 0.855, 15.172], [2.919, 7.772, 15.82], [6.303, 0.429, 21.717], [3.577, 3.924, 21.519], [1.049, 3.926, 21.714], [4.83, 7.426, 23.104], [5.161, 6.881, 18.021], [7.418, 9.178, 22.01], [2.165, 2.178, 22.002], [9.784, 9.279, 19.431], [5.976, 2.177, 23.531], [4.418, 0.891, 17.669], [4.974, 4.274, 17.848], [10.184, 2.194, 19.611], [4.83, 0.426, 23.103], [10.082, 3.926, 23.108], [0.987, 2.297, 18.054], [1.998, 0.393, 18.082], [1.052, 7.426, 21.716], [6.303, 7.428, 21.719], [3.568, 3.87, 19.373], [4.83, 3.926, 23.103], [5.977, 5.676, 23.531], [7.204, 8.424, 16.249], [6.174, 8.92, 17.868], [4.78, 9.223, 19.39], [7.417, 2.178, 22.009], [3.535, 2.175, 23.473], [3.537, 5.678, 23.474], [0.73, 5.676, 23.529], [10.082, 7.426, 23.108], [4.97, 3.526, 15.046], [9.101, 7.363, 19.38], [3.579, 7.422, 21.518], [2.329, 2.22, 19.802], [2.348, 9.129, 19.925], [8.827, 3.925, 21.526], [7.418, 5.677, 22.011], [5.977, 9.179, 23.53], [7.624, 7.449, 14.636], [4.141, 8.956, 16.734], [4.074, 5.978, 15.75], [7.449, 2.443, 14.184], [6.57, 1.574, 16.2], [6.448, 5.605, 15.778], [5.38, 0.917, 13.031], [5.383, 5.208, 13.996], [10.092, 3.887, 17.54], [2.951, 0.43, 16.358], [9.184, 6.259, 14.607], [0.684, 5.665, 17.613], [7.35, 8.248, 19.269], [5.153, 3.738, 12.642], [7.839, 5.618, 19.854], [5.767, 1.982, 14.535], [0.935, 5.568, 15.624]]}, "structure_after_r2SCAN": {"cell_angstrom": [10.5, 10.5, 29.0], "elements": "O O O Si O O Si O O Si Si Si O O Si Si O Si O Si O Si Si Si O O Si O Si O O O Si Si O O Si O O Si O O Si O O O O O O O O O O Si O Si Si O O Si O O O O O O O O Si O O O O Hf Hf O O O O O O O O Hf Hf O O Hf O O O Hf O O O O Hf Hf O O O O Hf O Hf O O O Hf O Hf Hf O O O O O Hf Hf Hf O O O Hf Hf O O Hf O Hf O O O Hf O Hf O O O O Hf O Hf O O O O O O Ta O W O Ta O O O W O", "tags": "011011110011110001000010000011011101011110111101000011001110011110001010212112212221211212111111112222111222212212111221122122111222221121122211111111111111111", "positions_angstrom": [[9.99, 1.163, 5.666], [6.658, 1.43, 10.882], [5.53, 7.471, 13.817], [6.334, 0.602, 7.455], [10.411, 8.439, 9.583], [6.832, 5.616, 12.883], [10.063, 4.931, 14.343], [0.134, 9.144, 11.883], [8.33, 4.993, 8.158], [7.31, 4.896, 9.422], [10.476, 1.752, 9.604], [4.14, 8.744, 10.07], [8.129, 9.63, 11.073], [0.307, 2.898, 10.699], [10.016, 8.405, 8.046], [2.273, 7.023, 7.276], [2.165, 5.665, 6.378], [7.688, 5.91, 11.511], [5.89, 4.426, 8.742], [10.462, 2.546, 6.455], [2.137, 4.033, 8.447], [7.879, 7.685, 6.232], [3.739, 3.523, 11.574], [8.198, 4.75, 6.541], [9.816, 9.944, 7.545], [5.176, 10.099, 6.903], [4.969, 8.501, 7.125], [7.59, 0.715, 6.437], [4.92, 5.733, 16.796], [6.849, 6.311, 10.159], [8.616, 7.689, 7.67], [4.031, 2.086, 10.889], [0.885, 4.087, 11.637], [9.043, 8.672, 12.051], [2.608, 6.528, 8.801], [8.108, 4.44, 10.799], [9.007, 10.452, 6.22], [2.28, 3.51, 12.273], [3.749, 4.667, 10.428], [7.722, 0.428, 10.195], [9.191, 1.298, 16.971], [3.49, 7.952, 6.681], [4.201, 7.497, 12.836], [8.802, 7.07, 11.71], [8.957, 1.359, 9.877], [1.391, 2.015, 15.737], [8.546, 9.016, 5.469], [0.042, 4.812, 12.792], [6.987, 0.029, 8.82], [0.841, 7.789, 7.325], [8.214, 6.169, 5.698], [1.482, 3.083, 6.094], [4.527, 7.771, 11.297], [5.16, 1.008, 11.269], [6.249, 7.796, 6.387], [5.566, 3.624, 7.343], [2.451, 5.144, 9.582], [3.844, 5.883, 12.903], [0.889, 0.437, 9.944], [2.477, 4.132, 6.862], [10.492, 2.224, 8.037], [9.672, 3.403, 14.684], [4.748, 10.174, 10.503], [2.487, 8.926, 10.168], [3.008, 8.232, 13.576], [5.664, 2.043, 7.656], [4.088, 3.887, 6.715], [4.992, 8.235, 8.714], [0.928, 9.384, 10.444], [6.736, 4.058, 6.294], [1.225, 5.296, 10.605], [9.41, 3.754, 6.111], [3.109, 0.45, 21.144], [8.537, 0.553, 18.915], [1.697, 5.706, 21.629], [1.629, 9.688, 15.32], [6.663, 0.348, 18.022], [8.318, 2.208, 23.108], [8.319, 9.204, 23.11], [9.475, 6.987, 17.163], [0.582, 0.457, 21.344], [5.833, 3.958, 21.344], [0.26, 9.207, 23.156], [8.308, 2.727, 15.883], [9.613, 0.456, 22.736], [1.838, 7.132, 17.343], [7.178, 3.528, 17.34], [1.698, 9.206, 21.629], [1.621, 4.06, 17.696], [8.318, 5.708, 23.111], [4.388, 2.242, 19.382], [8.433, 4.047, 19.013], [7.138, 2.325, 19.514], [8.446, 8.764, 13.558], [10.009, 5.608, 19.152], [2.427, 5.754, 19.534], [3.068, 0.446, 19.077], [5.741, 2.172, 17.932], [8.361, 7.451, 21.151], [3.068, 9.204, 23.102], [8.361, 0.452, 21.153], [0.259, 2.207, 23.157], [3.063, 7.646, 19.028], [3.731, 1.16, 14.715], [2.703, 7.926, 15.537], [5.834, 0.459, 21.343], [3.108, 3.954, 21.146], [0.58, 3.956, 21.341], [4.361, 7.456, 22.731], [4.835, 6.964, 17.878], [6.949, 9.207, 21.636], [1.696, 2.207, 21.628], [9.434, 9.322, 19.006], [5.507, 2.207, 23.157], [3.911, 1.095, 17.256], [4.603, 4.367, 17.669], [9.702, 2.222, 19.28], [4.36, 0.455, 22.729], [9.613, 3.956, 22.735], [0.516, 2.324, 17.75], [1.551, 0.476, 17.687], [0.583, 7.456, 21.343], [5.834, 7.458, 21.346], [3.113, 3.901, 19.051], [4.361, 3.956, 22.73], [5.508, 5.706, 23.158], [7.069, 8.296, 16.315], [5.81, 9.004, 17.67], [4.331, 9.331, 19.061], [6.948, 2.208, 21.636], [3.066, 2.204, 23.099], [3.068, 5.708, 23.1], [0.261, 5.705, 23.155], [9.613, 7.456, 22.735], [4.627, 3.625, 15.021], [8.656, 7.464, 19.021], [3.11, 7.452, 21.144], [1.86, 2.247, 19.465], [1.904, 9.175, 19.544], [8.358, 3.955, 21.153], [6.948, 5.707, 21.638], [5.508, 9.209, 23.157], [7.489, 7.396, 14.646], [3.972, 9.046, 16.39], [3.859, 6.086, 15.561], [7.075, 2.939, 14.079], [6.195, 1.487, 15.834], [6.222, 5.652, 15.734], [5.357, 0.889, 12.898], [5.218, 5.21, 13.972], [9.634, 3.959, 17.224], [2.494, 0.653, 15.944], [8.849, 5.976, 14.519], [0.369, 5.759, 17.358], [6.967, 8.587, 19.266], [4.961, 3.621, 12.663], [7.374, 5.708, 19.438], [5.461, 2.132, 14.298], [0.663, 5.505, 15.428]]}, "run_times": ["melt and quench of 2 cells with the learned potential PET-MAD, 64 runs (159 atoms): 2,509 to 5,052 s each on 4 vCPUs (AMD EPYC, Intel Xeon).", "r²SCAN relaxation, 128 runs (159 atoms): 104 to 680 s each on 16 vCPUs (AMD EPYC, Intel Xeon).", "HSE06 single point, 4 runs (159 atoms): 399 to 726 s each on 16 vCPUs (AMD EPYC)."]}